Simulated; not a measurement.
{"title": "Selective deposition: a molecule's loss from a full layer of SiMe₂(NMe₂)₂ [bis(dimethylamino)dimethylsilane] on hydroxylated monoclinic ZrO₂(-111), with 4.5 bridging OH per nm², by H₂ [hydrogen]", "notation": "A star marks what is bound to the surface. Where an atom or a bond is called the face's, it may be the layer's.", "scope": "Only a few sorts of loss were searched, and “the by-product” is whatever leaves the layer. No other isomer of what leaves was searched.", "series": [{"series": "Selective deposition: a molecule's loss from a layer of SiMe₂(NMe₂)₂ [bis(dimethylamino)dimethylsilane] on each surface, by H₂ [hydrogen]", "what_changes": "the surface"}, {"series": "Selective deposition: a molecule's loss from a layer of each inhibitor on hydroxylated monoclinic ZrO₂(-111), with 4.5 bridging OH per nm², by H₂ [hydrogen]", "what_changes": "the inhibitor"}, {"series": "Selective deposition: a molecule's loss from a layer of SiMe₂(NMe₂)₂ [bis(dimethylamino)dimethylsilane] on hydroxylated monoclinic ZrO₂(-111), with 4.5 bridging OH per nm², by each co-reactant", "what_changes": "the co-reactant"}], "method": {"slab": "The slab was cut from the bulk crystal, with 3 trilayers, of which the lowest is held. Water was split on it, at places that were sought with the learned potential PET-MAD and ranked in r²SCAN+rVV10. Its back has the same ending, which is held too. It carries a layer of SiC₄H₁₂N from SiMe₂(NMe₂)₂, held by Si–O and N–Zr bonds, in place of some of the face's H (SiMe₂(NMe₂)₂ + H* → SiC₄H₁₂N* + C₂H₇N), with 3 in the cell, or 2.3 per nm². Learned potentials proposed that packing, and it's full by our own criterion. For each sort of loss up to three molecules were tried, from the half that the potential finds better held (or the nearest pairs, for a disulfide), and the easiest is given. A weaker one may go sooner, and the last ones later. For this record DFT relaxed all but the 45 held atoms of the slab's 177 (Zr₃₆Si₃C₁₂H₄₅N₃O₇₈), in a periodic cell of 11.97 by 12.18 Å at 114° (1.33 nm²) that is 30 Å high.", "dft": "Plane-wave PAW DFT in our DFT code, with a cutoff of 540 eV (around which the plane waves fade out), the Γ point alone, Gaussian smearing of 0.01 eV and a dipole correction. Each gas is one molecule in a box, at the same cutoff. Structures were converged on r²SCAN+rVV10's own forces, to 0.03 eV/Å unless a doubt says otherwise, by our optimiser, in which a learned potential only chooses the next point. Each energy is then a single point with a search for lower electronic states, magnetic ones included. The values in HSE06-D3(BJ), optB88-vdW, rev-vdW-DF2 and ωB97M-V are such single points on r²SCAN+rVV10's structures, and not those methods' own minima or saddles. VASP 6.6.1 repeated r²SCAN+rVV10's single points, with its own PAW datasets and a cutoff of 600 eV.", "search_for_poses": "The bound state is the lowest unreacted one that the searches for reactions met, so only places near the reacting sites were tried.", "search_for_reactions": "The sorts of reaction were chosen by rule, from the molecule's groups and the face's sites. Each was searched with the potential PET-MAD (PET-MAD-S 1.6, learned from r²SCAN without spin), with D3(BJ) added, from many docked starts at a few sites of each kind, by climbing from half-made bonds and by driving them. DFT followed the likeliest paths of the likeliest sorts, going by their tops and by how firmly their products are held. A product is its own path's, where one was joined, and a lower one may lie at another site. A saddle has a negative curvature in DFT, and was followed down on both sides. No barrier was searched for between the gas, the bound state and a path's own start. A lower path, or another reaction altogether, may exist.", "warnings": "The optimiser's points go through the program's interface for dynamics, which can warn of a trajectory's energy whenever the search jumps to an unrelated structure. A real change of electronic state at a given structure shows against its single point, and is then listed as a doubt.", "states": "All of these are r²SCAN+rVV10's, unless a key names another method. An atom's number is its place in the cell, and a bonded neighbour is any atom within about 1.3 times the sum of the covalent radii, which at a saddle can be a mere contact. Energies count from the surface before the step, with any arriving gas far away. An imaginary wavenumber is from DFT's curvature along a direction that the optimiser's model gave, so its size is a lower limit. A slab's gap and edges are those of the whole thin slab at its k-points, surface states and underside included, so they aren't the material's own. Where a molecule has no bound empty level, its LUMO is a state of its box. The dipole is the whole cell's, and is positive where its positive end is on top. Lists of vibrations hold the other atoms still, and so can give a smaller imaginary one. Positions are those of the molecule and the atoms that hold it, with the vacuum along +z."}, "known_errors": ["This method's transition states missed our check against measurements: r²SCAN+rVV10 put 18 of 19, mostly of small molecules on silicon and metals, lower against the gas than experiments do, and was off by 0.38 eV on average (76% of their mean size, or 3.7 decades in a rate at 250 °C), and rev-vdW-DF2 by 0.30 eV (59%). A second check judged r²SCAN+rVV10's mean errors by pass marks that we fixed beforehand. Its measurements are mostly of small molecules, and its desorptions mostly of weakly bound ones, near 200 K. The 55 free-energy barriers to desorption from metals were 22% off, mostly too high, which passes, but is no better than guessing one value for all (rev-vdW-DF2 was 30% off, mostly too low, and misses). Without Au and Ag r²SCAN+rVV10's error is 32%, which would miss. The 31 on bare oxides and graphite were 18% off, which passes (rev-vdW-DF2 was 29% off, and misses). The 20 prefactors of desorption were 1.5 decades off, mostly too high, which only just passes, but is no better than guessing one value for all. The 16 free-energy barriers to a first reaction on metals were 26% off, mostly too low, which misses (rev-vdW-DF2 was 26% off, mostly too low, and misses). The 14 free-energy barriers to a layer's decomposition on metals were 51% off, mostly too high, which misses, and is no better than guessing one value for all (rev-vdW-DF2 was 50% off, and misses). The worst was four times too high, in a perfect layer that left its fragments no free site, and 3 more layers gave no value. The 10 chances that a precursor reacts at a collision were 4.2 decades off, too high in 8, which misses, and is no better than guessing one value for all (rev-vdW-DF2 was 4.0 decades off, too high in 8, and misses). About half of those references are our estimates from the dose that saturates a face, whereas the calculation is for its best site. The 12 chances that H₂ or CH₄ reacts at a collision with a metal were 1.6 decades off, too high in 12, which passes (rev-vdW-DF2 was 1.0 decades off, too high in 10, and passes). The 43 full layers' densities were 27% off, which misses. On metals the outcome was right for 42 of 43 molecules that react on heating, and 18 of 27 that leave whole, which misses. Another 5 of its slowest cases hadn't ended. No rate was checked for a precursor of Mo, Ru or Hf, on a native oxide, or for any precursor on a layer.", "Outside the rates, energies are electronic ones, extrapolated to no smearing, with no zero-point, thermal or entropy terms and no spin–orbit coupling. They hold for this slab and coverage, and the slab's size wasn't varied for this case.", "The layer is one small, perfect patch, and its neighbours' rearranging adds noise to every energy. A molecule beside a gap, a step or an earlier loss may go much sooner. One that has made further bonds to the face or to its neighbours, which this layer leaves out, may go much later.", "These are calculated steps on ideal slabs, and no forecast of whether or where a film grows, even where the methods agree. A rule that we built on such steps called 22 of 50 published cases of selective deposition rightly (44%), where always saying “no selectivity” gets 25."], "binding": {"value": {"quantity": "adsorption energy, which is negative where it binds. With its sign turned it's the barrier to desorption, if none lies in the way of adsorption", "eV": {"r²SCAN+rVV10": -0.13, "HSE06-D3(BJ)": -0.14, "optB88-vdW": -0.12, "rev-vdW-DF2": -0.08, "ωB97M-V": -0.2, "r²SCAN+rVV10 in VASP": -0.13}, "agreement": "The slab's 5 methods with dispersion agree on the sign, and span 0.12 eV, or 92% of r²SCAN+rVV10's value."}, "held_by": "no bond or hydrogen bond, going by distances", "shortest_distances_Å": {"its H to the face's Zr": 2.73}, "states": {"the surface alone": {"bonded_neighbours_Å": {"Zr102": "O81 1.97, O108 2.09, O114 2.11, O96 2.12, O111 2.16, O88 2.29"}, "bader_charges_e": {"Zr102": 2.64}, "gap_eV": {"r²SCAN+rVV10": 4.28, "HSE06-D3(BJ)": 5.36}, "band_edges_from_the_vacuum_eV": {"r²SCAN+rVV10": {"highest_filled": -5.79, "lowest_empty": -1.51}, "HSE06-D3(BJ)": {"highest_filled": -6.47, "lowest_empty": -1.11}}, "dipole_e_Å": 0.42}, "the free molecule": {"bonded_neighbours_Å": {"H178": "H179 0.74", "H179": "H178 0.74"}, "bader_charges_e": {"H178": 0.0, "H179": 0.0}, "homo_lumo_gap_eV": {"r²SCAN+rVV10": 10.91, "HSE06-D3(BJ)": 11.49}}, "the bound molecule": {"bonded_neighbours_Å": {"Zr102": "O81 1.99, O108 2.11, O114 2.11, O96 2.12, O111 2.16, O88 2.28", "H178": "H179 0.75", "H179": "H178 0.75"}, "bader_charges_e": {"Zr102": 2.64, "H178": -0.07, "H179": 0.06, "sum over the atoms from the gas": -0.01}, "gap_eV": {"r²SCAN+rVV10": 4.31, "HSE06-D3(BJ)": 5.39}, "dipole_e_Å": 0.48}}, "vibrations": {"method": "r²SCAN+rVV10, harmonic, with imaginary wavenumbers written as negative", "moving_atoms": "H2", "zero_point_energy_less_the_reactants_eV": 0.11, "wavenumbers_per_cm": [4250, 622, 392, 374, 316, 249]}, "positions_Å": "O81 -1.07 6.70 12.44; O88 -3.19 7.48 13.69; O96 0.97 7.57 14.57; Zr102 -1.07 7.00 14.41; O108 -1.54 8.97 15.00; O111 0.07 5.17 14.56; O114 -2.35 5.48 15.11; H178 -0.64 6.70 17.11; H179 0.00 6.41 16.85"}, "reactions": [{"sort": "the group's removal with the co-reactant", "equation": "C₄H₁₂NSi* + H₂ → C₄H₁₃NSi + H*", "outcome": "DFT joined no sound path from the reactants to the product. A further search near the proposed top found a saddle.", "doubts": ["Some of these results are doubtful; see the notes after them."], "values": [{"quantity": "barrier, from the bound molecule to the highest saddle", "eV": {"r²SCAN+rVV10": 1.84, "HSE06-D3(BJ)": 1.78, "optB88-vdW": 1.91, "rev-vdW-DF2": 1.81, "ωB97M-V": 1.91, "r²SCAN+rVV10 in VASP": 1.84}, "agreement": "The slab's 5 methods with dispersion span 0.13 eV, or 7% of r²SCAN+rVV10's value."}, {"quantity": "energy of the highest saddle, from the reactants apart", "eV": {"r²SCAN+rVV10": 1.71, "HSE06-D3(BJ)": 1.64, "optB88-vdW": 1.79, "rev-vdW-DF2": 1.73, "ωB97M-V": 1.72, "r²SCAN+rVV10 in VASP": 1.71}, "agreement": "The slab's 5 methods with dispersion agree on the sign, and span 0.15 eV, or 9% of r²SCAN+rVV10's value."}, {"quantity": "reaction energy with the by-product in the gas, from the reactants apart", "eV": {"r²SCAN+rVV10": 2.15, "HSE06-D3(BJ)": 2.3, "optB88-vdW": 2.26, "rev-vdW-DF2": 1.95, "ωB97M-V": 2.28, "r²SCAN+rVV10 in VASP": 2.15}, "agreement": "The slab's 5 methods with dispersion agree on the sign, and span 0.35 eV, or 16% of r²SCAN+rVV10's value."}], "states": [{"state": "the saddle", "lengths_Å": {"Si124–H178": 2.09, "H179–O120": 1.01, "H178–H179": 1.46, "Si124–O120": 1.72, "N134–Zr104": 2.64}, "imaginary_wavenumber_per_cm": 449, "bonded_neighbours_Å": {"Zr104": "O83 2.07, O113 2.13, O106 2.17, O109 2.20, O87 2.20, O116 2.21, N134 2.64", "O120": "H179 1.01, Si124 1.72, Zr99 2.23", "Si124": "O120 1.72, N134 1.86, C129 1.88, C125 1.88", "N134": "C135 1.47, C133 1.48, Si124 1.86, Zr104 2.64", "H178": "none", "H179": "O120 1.01"}, "bader_charges_e": {"Zr104": 2.68, "O120": -1.47, "Si124": 3.0, "N134": -1.41, "H178": -0.59, "H179": 0.58}, "gap_eV": {"r²SCAN+rVV10": 3.18, "HSE06-D3(BJ)": 4.03}, "dipole_e_Å": 0.3}, {"state": "the surface after the step", "is": "a minimum", "lengths_Å": {"H179–O120": 0.96}, "bonded_neighbours_Å": {"Zr104": "O83 2.09, O87 2.15, O113 2.15, O106 2.18, O116 2.20, O109 2.28, O120 2.33", "O120": "H179 0.96, Zr99 2.22, Zr104 2.33", "H179": "O120 0.96"}, "bader_charges_e": {"Zr104": 2.7, "O120": -1.26, "H179": 0.55}, "gap_eV": {"r²SCAN+rVV10": 4.31, "HSE06-D3(BJ)": 5.4}, "band_edges_from_the_vacuum_eV": {"r²SCAN+rVV10": {"highest_filled": -5.81, "lowest_empty": -1.5}, "HSE06-D3(BJ)": {"highest_filled": -6.49, "lowest_empty": -1.09}}, "dipole_e_Å": 0.44, "other_bonds_since_the_reactants": "Zr104–O120 formed"}], "vibrations_at_its_top": {"method": "r²SCAN+rVV10, harmonic, with imaginary wavenumbers written as negative", "moving_atoms": "C4H14NOSi", "zero_point_energy_less_the_reactants_eV": 0.14, "wavenumbers_per_cm": [3146, 3130, 3116, 3113, 3095, 3089, 3074, 3016, 3012, 3006, 2977, 2970, 2964, 1509, 1504, 1495, 1487, 1475, 1456, 1450, 1447, 1441, 1422, 1272, 1254, 1244, 1214, 1180, 1127, 1117, 1060, 1045, 923, 877, 842, 814, 775, 751, 702, 676, 633, 598, 583, 504, 462, 395, 368, 359, 353, 314, 307, 276, 252, 241, 217, 180, 166, 154, 143, 99, 94, 78, -464]}, "positions_Å": {"the saddle": "O83 6.10 6.51 13.20; O87 3.28 7.34 13.46; Zr99 2.08 5.75 14.27; Zr104 5.04 7.31 14.79; O106 4.11 5.35 14.85; O109 6.49 8.95 14.82; O113 4.01 9.15 15.06; O116 6.80 6.37 15.73; O120 2.04 5.67 16.50; Si124 3.34 5.40 17.59; C125 2.76 5.52 19.37; H126 1.71 5.81 19.41; H127 2.84 4.54 19.84; H128 3.33 6.24 19.96; C129 4.83 4.27 17.42; H130 5.67 4.74 16.91; H131 4.57 3.33 16.92; H132 5.15 3.95 18.41; C133 3.07 8.11 17.54; N134 4.09 7.07 17.24; C135 5.24 7.37 18.11; H136 3.49 9.10 17.39; H137 2.21 8.01 16.89; H138 2.74 8.03 18.59; H139 5.71 8.31 17.79; H140 5.99 6.57 18.05; H141 4.94 7.49 19.15; H178 2.16 3.68 17.51; H179 1.59 4.80 16.76", "the surface after the step": "O83 6.09 6.51 13.20; O87 3.33 7.36 13.38; Zr99 2.13 5.80 14.33; Zr104 4.96 7.28 14.78; O106 4.18 5.24 14.78; O109 6.49 8.97 14.82; O113 4.01 9.19 15.07; O116 6.71 6.38 15.77; O120 3.04 6.88 16.04; H179 2.59 7.66 16.39"}, "notes_on_the_results": {"doubts": ["Its saddle is that of one stage of the reaction, and wasn't joined to the reactants and the product, so a higher one may lie on the way."]}}, {"sort": "the group's replacement by the co-reactant", "equation": "C₄H₁₂NOSi* + H₂ → C₄H₁₃NOSi + H*", "reacting_bonds": {"where_the_path's_search_began": "at a Zr atom bonded to seven O, for the first molecule that was tried", "bonds_to_form": ["H179–O120", "H178–Zr99"], "bonds_to_break": ["H178–H179"], "bonds_free_to_break_or_stay": ["N134–Zr104", "O120–Zr99"]}, "outcome": "One saddle was found on the path.", "doubts": ["Some of these results are doubtful; see the notes after them."], "values": [{"quantity": "barrier, from the bound molecule to the highest saddle", "eV": {"r²SCAN+rVV10": 1.76, "HSE06-D3(BJ)": 1.78, "optB88-vdW": 1.79, "rev-vdW-DF2": 1.7, "ωB97M-V": 1.98, "r²SCAN+rVV10 in VASP": 1.76}, "agreement": "The slab's 5 methods with dispersion span 0.28 eV, or 16% of r²SCAN+rVV10's value."}, {"quantity": "energy of the highest saddle, from the reactants apart", "eV": {"r²SCAN+rVV10": 1.63, "HSE06-D3(BJ)": 1.65, "optB88-vdW": 1.67, "rev-vdW-DF2": 1.62, "ωB97M-V": 1.79, "r²SCAN+rVV10 in VASP": 1.62}, "agreement": "The slab's 5 methods with dispersion agree on the sign, and span 0.17 eV, or 10% of r²SCAN+rVV10's value."}, {"quantity": "reaction energy with all the products on the surface, from the reactants apart", "eV": {"r²SCAN+rVV10": 1.47, "HSE06-D3(BJ)": 1.44, "optB88-vdW": 1.5, "rev-vdW-DF2": 1.46, "ωB97M-V": 1.5, "r²SCAN+rVV10 in VASP": 1.46}, "agreement": "The slab's 5 methods with dispersion agree on the sign, and span 0.06 eV, or 4% of r²SCAN+rVV10's value."}, {"quantity": "reaction energy with the by-product in the gas, from the reactants apart", "eV": {"r²SCAN+rVV10": 2.78, "HSE06-D3(BJ)": 2.87, "optB88-vdW": 2.92, "rev-vdW-DF2": 2.57, "ωB97M-V": 2.9, "r²SCAN+rVV10 in VASP": 2.79}, "agreement": "The slab's 5 methods with dispersion agree on the sign, and span 0.35 eV, or 13% of r²SCAN+rVV10's value."}, {"quantity": "desorption energy of the by-product, which includes the surface's relaxation afterwards, with no barrier searched for", "eV": {"r²SCAN+rVV10": 1.31, "HSE06-D3(BJ)": 1.43, "optB88-vdW": 1.42, "rev-vdW-DF2": 1.11, "ωB97M-V": 1.39, "r²SCAN+rVV10 in VASP": 1.32}, "agreement": "The slab's 5 methods with dispersion agree on the sign, and span 0.32 eV, or 24% of r²SCAN+rVV10's value."}], "states": [{"state": "the saddle", "is": "a saddle", "energy_eV": 1.63, "lengths_Å": {"H179–O120": 1.24, "H178–Zr99": 2.05, "H178–H179": 0.97, "N134–Zr104": 2.83, "O120–Zr99": 2.61}, "angles_deg": {"H178–H179–O120": 166, "Zr99–O120–H179": 55, "H179–H178–Zr99": 82, "O120–Zr99–H178": 54}, "imaginary_wavenumber_per_cm": 515, "bonded_neighbours_Å": {"Zr99": "H178 2.05, H179 2.15, O111 2.06, O90 2.14, O106 2.19, O87 2.19, O96 2.21, O78 2.22, O120 2.61", "Zr104": "O83 2.08, O106 2.14, O113 2.16, O87 2.17, O109 2.18, O116 2.21, N134 2.83", "O120": "H179 1.24, Si124 1.63, Zr99 2.61", "N134": "C135 1.48, C133 1.48, Si124 1.81, Zr104 2.83", "H178": "H179 0.97, Zr99 2.05", "H179": "H178 0.97, O120 1.24, Zr99 2.15"}, "bader_charges_e": {"Zr99": 2.63, "Zr104": 2.68, "O120": -1.48, "N134": -1.45, "H178": -0.44, "H179": 0.38}, "gap_eV": {"r²SCAN+rVV10": 4.05, "HSE06-D3(BJ)": 5.04}, "dipole_e_Å": 0.43}, {"state": "the path's end", "is": "a minimum", "energy_eV": 1.47, "lengths_Å": {"H179–O120": 1.01, "H178–Zr99": 1.97, "H178–H179": 1.38, "N134–Zr104": 2.75, "O120–Zr99": 3.31}, "bonded_neighbours_Å": {"Zr99": "H178 1.97, O111 2.06, O90 2.15, O87 2.18, O106 2.19, O96 2.20, O78 2.21", "Zr104": "O83 2.09, O113 2.15, O106 2.16, O87 2.16, O109 2.20, O116 2.22, N134 2.75", "O120": "H179 1.01, Si124 1.64", "N134": "C135 1.48, C133 1.48, Si124 1.80, Zr104 2.75", "H178": "Zr99 1.97", "H179": "O120 1.01"}, "bader_charges_e": {"Zr99": 2.58, "Zr104": 2.69, "O120": -1.48, "N134": -1.46, "H178": -0.56, "H179": 0.56}, "gap_eV": {"r²SCAN+rVV10": 3.89, "HSE06-D3(BJ)": 4.83}, "dipole_e_Å": 0.41}, {"state": "the surface after the step", "is": "a minimum", "lengths_Å": {"H178–Zr99": 2.03}, "bonded_neighbours_Å": {"Zr99": "H178 2.03, O111 2.07, O96 2.17, O90 2.17, O87 2.18, O106 2.19, O78 2.24", "Zr104": "O83 2.05, O87 2.12, O113 2.14, O106 2.17, O116 2.21, O109 2.30, H178 2.36", "H178": "Zr99 2.03, Zr104 2.36"}, "bader_charges_e": {"Zr99": 2.59, "Zr104": 2.66, "H178": -0.59}, "gap_eV": {"r²SCAN+rVV10": 3.69, "HSE06-D3(BJ)": 4.62}, "band_edges_from_the_vacuum_eV": {"r²SCAN+rVV10": {"highest_filled": -5.24, "lowest_empty": -1.54}, "HSE06-D3(BJ)": {"highest_filled": -5.77, "lowest_empty": -1.15}}, "dipole_e_Å": 0.43, "other_bonds_since_the_reactants": "Zr91–O118 and Zr104–H178 formed"}], "notes_on_the_results": {"doubts": ["The path's start lies 0.99 eV above the adsorbed complex. No path up to it was converged, so a higher saddle may lie there.", "By the surface after the step, Zr91–O118 formed too. The energies include that."]}}], "notes_on_the_results": {"doubts": ["Every OH bridges two Zr, whereas half of those on the like face of HfO₂ are terminal, so the two differ in their sites as well as their cation."]}, "run_times": ["r²SCAN+rVV10 relaxation in our DFT code, with the learned potential PET-MAD choosing the steps, 9 runs (159 to 179 atoms): 70 to 371 s each on 16 vCPUs (AMD EPYC, Intel Xeon).", "r²SCAN+rVV10 single point in our DFT code, with a search for lower electronic states, 13 runs (159 to 179 atoms): 136 to 213 s each on 16 vCPUs (AMD EPYC, Intel Xeon).", "r²SCAN+rVV10 relaxation of a molecule in our DFT code, with the learned potential PET-MAD choosing the steps, 3 runs (2 to 20 atoms): 13 to 76 s each on 8 vCPUs (AMD EPYC, Intel Xeon).", "r²SCAN+rVV10 single point of a molecule in our DFT code, with a search for lower electronic states, 3 runs (2 to 20 atoms): 18 to 64 s each on 8 vCPUs (AMD EPYC, Intel Xeon).", "search for the step's paths with the learned potential PET-MAD and D3(BJ), 2 runs (179 atoms): 5,440 to 6,906 s each on 32 vCPUs (AMD EPYC).", "r²SCAN+rVV10 search for saddles and their ends in our DFT code, with the learned potential PET-MAD choosing the steps, 2 runs (179 atoms): 945 to 14,115 s each on 16 vCPUs (AMD EPYC, Intel Xeon).", "search for the lowest product with the learned potential PET-MAD and D3(BJ) (179 atoms): 491 s on 32 vCPUs (AMD EPYC).", "r²SCAN+rVV10 search near a path's top in our DFT code, with the learned potential PET-MAD choosing the steps (179 atoms): 702 s on 16 vCPUs (AMD EPYC).", "rev-vdW-DF2 single point in our DFT code, with a search for lower electronic states, 3 runs (160 to 179 atoms): 75 to 89 s each on 16 vCPUs (AMD EPYC).", "optB88-vdW single point in our DFT code, with a search for lower electronic states, 3 runs (160 to 179 atoms): 81 to 87 s each on 16 vCPUs (AMD EPYC, Intel Xeon).", "HSE06-D3(BJ) single point in our DFT code, with a search for lower electronic states, 3 runs (160 to 179 atoms): 18 to 21 s each on one H200.", "ωB97M-V single point in our DFT code, with a search for lower electronic states, 3 runs (160 to 179 atoms): 46 to 58 s each on one H200.", "anneals by molecular dynamics, and relaxations with a learned potential, and not DFT, 2 runs (159 to 160 atoms): 62 to 77 s each on one shared H100.", "rev-vdW-DF2 single point of a molecule in our DFT code, with a search for lower electronic states, 3 runs (2 to 20 atoms): 10 to 40 s each on 8 vCPUs (AMD EPYC, Intel Xeon).", "optB88-vdW single point of a molecule in our DFT code, with a search for lower electronic states, 3 runs (2 to 20 atoms): 10 to 39 s each on 8 vCPUs (AMD EPYC, Intel Xeon).", "HSE06-D3(BJ) single point of a molecule in our DFT code, with a search for lower electronic states, 2 runs (2 to 19 atoms): 9 to 63 s each on 8 vCPUs (AMD EPYC, Intel Xeon).", "ωB97M-V single point of a molecule in our DFT code, with a search for lower electronic states, 2 runs (2 to 19 atoms): 25 to 154 s each on 8 vCPUs (AMD EPYC, Intel Xeon).", "HSE06-D3(BJ) single point of a molecule in our DFT code, with a search for lower electronic states (20 atoms): 9 s on one H200.", "ωB97M-V single point of a molecule in our DFT code, with a search for lower electronic states (20 atoms): 23 s on one H200.", "rev-vdW-DF2 single points on 4 structures in our DFT code, with a search for lower electronic states (179 atoms): 401 s on 16 vCPUs (AMD EPYC).", "optB88-vdW single points on 4 structures in our DFT code, with a search for lower electronic states (179 atoms): 423 s on 16 vCPUs (AMD EPYC).", "HSE06-D3(BJ) single points on 4 structures in our DFT code, with a search for lower electronic states (179 atoms): 79 s on one H200.", "ωB97M-V single points on 4 structures in our DFT code, with a search for lower electronic states (179 atoms): 187 s on one H200.", "r²SCAN+rVV10 force constants by finite differences in our DFT code, 6 runs (160 to 179 atoms): 215 to 1,266 s each on 16 vCPUs (AMD EPYC).", "r²SCAN+rVV10 force constants by finite differences in our DFT code, 2 runs (2 to 19 atoms): 25 to 1,197 s each on 8 vCPUs (AMD EPYC)."]}